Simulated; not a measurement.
{"subject": "Diffusion of one Sn adatom on bare β-Si₃N₄(0001)", "series": ["Adatoms on bare β-Si₃N₄(0001), in which the adatom changes", "Sn adatoms on bare faces of compounds and semiconductors, in which the substrate changes"], "substrate": "The cell has H₁₈N₆₀Si₄₅ and one adatom, in 13.16 × 13.16 Å at 120°, and is 22.8 Å high. The slab was cut from the bulk crystal, with five atomic planes. Its lowest layers are held at the bulk's places, and their cut bonds are capped with H. Its top was annealed with the learned potential PET-MAD-S 1.6, and r²SCAN+rVV10 then chose among several forms. Its lattice constants are r²SCAN+rVV10's. This is the cleaved face, whose threefold Si and twofold N atoms have states in the gap. The crystal's own narrow channels run straight through the slab, to its held back. So a structure in which the slab's atoms have moved far can count some of that gain as binding. The clean slab was relaxed in each semilocal method, also from one random shake, which found nothing lower by over 0.02 eV.", "method": {"r²SCAN+rVV10": "Plane-wave PAW in the DFT code, with a cutoff of 510 eV (the middle of a smooth one), 2 × 2 k-points centred on Γ, Gaussian smearing of 0.01 eV extrapolated to zero, and a dipole correction. Spin is collinear, with a free moment. Each site and saddle is converged to 0.03 eV/Å on DFT's own forces, and each saddle's DFT curvature along its path is negative or nearly zero, unless a doubt says otherwise. Forces had an SCF tolerance of 1e-6 eV an atom, which is looser than the default. Each energy had the default, and the program's search for lower electronic states.", "rev-vdW-DF2": "Converged in the same way in the same cell, with a cutoff of 510 eV. Its points began at r²SCAN+rVV10's, and it had no search of its own for other sites or paths.", "PBEsol": "Converged in the same way in the same cell, with a cutoff of 510 eV. Its points began at r²SCAN+rVV10's, and it had no search of its own for other sites or paths.", "HSE06+D3(BJ)": "Single points on r²SCAN+rVV10's structures, at 510 eV, with the search for lower electronic states. D3 has its published weights, under which its coefficients can jump along a path, so the barriers are HSE06's without it. Only each route's highest saddle was repeated.", "search": "The learned potential PET-MAD-S v1.6.0 and then PET-OMat-S v1.0.0, corrected to this case's 68 r²SCAN+rVV10 points, proposed the structures. From 17 unlike places it found 3 sites and traced 3 paths between sites. Exchange with the surface's atoms isn't covered. Every energy here is DFT's, but which sites a saddle joins, and the stability of each point in other directions, rest on that corrected potential. One more round let routes stop at minima beneath the surface that lie above the lowest site, and gave no clearly lower route on the corrected potential.", "left_out": "The energies have no zero-point or thermal part, and no spin–orbit coupling. The cell is neutral, and the surface has no defects but those named."}, "known_errors": ["Against 87 measured barriers on flat faces, mostly of metals, r²SCAN+rVV10's median error is 26% (0.08 eV), more often too high than too low, which misses our mark of 20%. Between cases that share an adatom or a substrate and differ by over 0.1 eV, it has the right order in 169 of 186 pairs, with a mean error of 47% of the mean difference. The measurements have errors too, and those of different laboratories sometimes differ severalfold. Only 9 of them aren't on metals (Ge(001), Si(001), TiO2(110), graphene), and there the median error is 31% (0.09 eV), or 26% in PBEsol.", "Against 26 measured adsorption energies of metal atoms, nearly all on metals, r²SCAN+rVV10's median error is 26% (0.53 eV; always guessing the measured median gives 15%), and it binds too strongly in 21. That misses our mark of 10%.", "A harder search from other starts, begun on another potential, was made for 19 random cases of this sort (4 slower ones, on the less symmetric faces above all, had not ended, and may do worse). It changed 1 of 18 barriers by over 0.03 eV (+0.12 eV), and 3 more had a value in only one of the searches. Rearranged structures are only met by chance, and it met one over 0.1 eV below the usual search's lowest in 4 of those cases. In one its lowest site was 0.1 eV (3%) lower.", "Thicker or wider slabs of this sort weren't tried with an adatom."], "meanings": "An adsorption energy is from the clean slab and the free atom, and is negative where the atom binds. A barrier for hopping is the highest saddle on the lowest route that was found from the adatom's lowest site to a copy of it, less that site's energy. A structure counts as rearranged, and not as a site, if an atom of the slab has left its place, or if the adatom lies over 2 Å below where it would touch the slab from above (by covalent radii).", "doubts": ["Some of these results are doubtful; see the notes after them."], "energies_eV": {"barrier for hopping, in the easiest direction": {"r²SCAN+rVV10": 0.732, "rev-vdW-DF2": 0.812, "PBEsol": 0.853, "HSE06": 0.959}, "adsorption energy": {"r²SCAN+rVV10": -4.007, "rev-vdW-DF2": -4.03, "PBEsol": -4.131, "HSE06+D3(BJ)": -4.137}}, "agreement_between_methods": ["The barrier for hopping spans 0.227 eV among these 4 methods, or 27% of their mean size.", "The adsorption energy spans 0.130 eV among these 4 methods, or 3% of their mean size.", "They agree on the sign of each energy that more than one of them gives."], "rates_per_second": {"about": "At 25, 100, 250 and 400 °C, for crossing one copy of that saddle from the site that its barrier counts from, by transition-state theory with no tunnelling or recrossing. Every method takes r²SCAN+rVV10's prefactors, which treat the adatom alone, on a held slab, as a quantum harmonic oscillator. The prefactors haven't been checked against measurements, and an error of 0.1 eV in a barrier changes a rate 49-fold at 25 °C and 5.6-fold at 400 °C.", "hopping, in the easiest direction": {"prefactor": "2.4e12, 2.4e12, 2.4e12, 2.4e12 (from vibrations of 2.3, 2.9 and 4.7 THz at the site, and 2.7 and 4.9 THz across the saddle)", "r²SCAN+rVV10": "1.0e0, 3.1e2, 2.1e5, 7.8e6", "rev-vdW-DF2": "4.5e-2, 2.6e1, 3.6e4, 2.0e6", "PBEsol": "9.1e-3, 7.2e0, 1.4e4, 9.7e5", "HSE06": "1.5e-4, 2.7e-1, 1.4e3, 1.6e5", "fastest_over_slowest": "6.9e3, 1.2e3, 1.5e2, 50"}}, "routes_in_r²SCAN+rVV10": {"barrier for hopping, in the easiest direction": "Routes of this height span the whole plane. On the corrected potential one of them has 4 moves, of 2.3, 1.8, 2.3 and 2.3 Å, and advances by (0.0, -7.6) Å."}, "sites_and_saddles_in_r²SCAN+rVV10": {"lowest site": {"nearest_neighbours_A": "1 N at 2.42, 1 N at 2.48, 1 Si at 2.67, 1 Si at 3.10", "height_over_the_clean_slab's_outermost_atom_A": 1.2, "most_displaced_atom_of_the_slab": "Si, by 0.42 Å", "adatom's_Bader_charge_e": 0.84, "adatom's_Hirshfeld_moment_muB": 0.0, "highest_filled_and_lowest_empty_level_at_the_sampled_k_points_from_the_vacuum_eV": {"r²SCAN+rVV10": [-5.19, -3.41], "HSE06+D3(BJ)": [-5.5, -3.07]}, "atoms_around_the_adatom_A": "Sn 0.00 0.00 0.00; N -1.01 -1.67 -1.44; N 1.27 1.60 -1.40; Si -1.86 1.36 -1.35; Si -0.60 -0.88 -2.92; N 1.13 -0.74 -2.84; N -1.26 0.70 -2.93; Si 1.83 0.84 -2.84; N -1.10 3.09 -1.19; Si 0.52 3.04 -1.66; Si -1.84 -3.04 -1.66; N 3.10 -2.12 -1.42; N -3.49 1.57 -1.42; Si 2.17 -2.13 -2.82"}, "saddle of the hop": {"energy_over_the_lowest_site_eV": 0.732, "nearest_neighbours_A": "1 N at 2.25, 1 N at 2.42, 1 N at 2.83, 1 N at 2.87, 1 Si at 2.94, 1 Si at 3.16", "height_over_the_clean_slab's_outermost_atom_A": 0.87, "most_displaced_atom_of_the_slab": "Si, by 0.35 Å", "adatom's_Bader_charge_e": 1.15, "adatom's_Hirshfeld_moment_muB": 0.01, "highest_filled_and_lowest_empty_level_at_the_sampled_k_points_from_the_vacuum_eV": {"r²SCAN+rVV10": [-5.08, -3.47], "HSE06+D3(BJ)": [-5.33, -3.28]}, "adatom's_rough_share_of_the_motion_along_the_path": 0.93, "atoms_around_the_adatom_A": "Sn 0.00 0.00 0.00; N -1.77 -0.78 -1.15; N 0.39 0.21 -2.38; N 2.36 -1.11 -1.10; N 0.67 2.58 -1.07; Si -1.37 0.05 -2.60; Si 1.45 -1.22 -2.54; Si 1.13 1.83 -2.51; Si 0.07 -3.45 -1.08; Si -2.58 -2.19 -1.34; N -1.98 1.64 -2.60; N 0.38 -2.56 -2.58; Si -2.59 2.35 -1.08; N -1.76 -3.58 -0.85; N 2.84 1.55 -2.58; Si -0.15 3.97 -1.31"}, "other site 1": {"energy_over_the_lowest_site_eV": 0.184, "nearest_neighbours_A": "1 N at 2.13, 1 Si at 2.69, 1 Si at 2.77", "height_over_the_clean_slab's_outermost_atom_A": 1.21, "most_displaced_atom_of_the_slab": "Si, by 0.27 Å", "adatom's_Bader_charge_e": 0.73, "adatom's_Hirshfeld_moment_muB": 0.07, "highest_filled_and_lowest_empty_level_at_the_sampled_k_points_from_the_vacuum_eV": {"r²SCAN+rVV10": [-5.71, -4.31]}, "atoms_around_the_adatom_A": "Sn 0.00 0.00 0.00; N 1.13 -0.95 -1.54; Si 0.32 2.22 -1.48; Si 0.16 -2.31 -1.52; N -1.32 2.31 -1.45; Si 1.66 -0.12 -2.93; N 0.96 1.47 -2.93; N -2.98 -1.33 -1.44; N -0.84 -2.40 -2.91; N 1.13 -3.75 -1.21; N 1.12 3.80 -1.21; Si -3.79 0.04 -1.70"}}, "clean_surface": {"band_edges_on_a_Γ_centred_3x3_mesh_from_the_vacuum_eV": {"r²SCAN+rVV10": [-6.19, -3.34], "HSE06+D3(BJ)": [-6.75, -3.02]}, "the_same_at_the_k_points_of_the_adatom's_runs,_which_can_miss_the_edges": {"r²SCAN+rVV10": [-6.19, -3.35], "HSE06+D3(BJ)": [-6.75, -3.03]}}, "free_atom": {"moment_muB": {"r²SCAN+rVV10": 2.0, "rev-vdW-DF2": 2.0, "PBEsol": 2.0, "HSE06+D3(BJ)": 2.0}, "has_fractional_occupations_in": ["rev-vdW-DF2", "PBEsol"]}, "notes_on_the_results": {"doubts": ["For the lowest site and saddle of the hop, the program warned in HSE06+D3(BJ) that D3's coefficients switch near this geometry, which affects the adsorption energy."]}, "run_times": ["r²SCAN+rVV10 relaxation of a clean slab (123 atoms): 97 s on 16 vCPUs (AMD EPYC).", "search for sites and paths on the learned potential PET-MAD-S v1.6.0 (124 atoms): 1,216 s on 16 vCPUs (Intel Xeon).", "r²SCAN+rVV10 single points that steer the search in the DFT code, 16 runs (124 atoms): 122 to 628 s each on 16 vCPUs (AMD EPYC, AMD EPYC 9755, Intel Xeon, Intel Xeon 6975P-C).", "search for sites and paths on the learned potential PET-OMat-S v1.0.0, corrected to the DFT points so far, 5 runs (124 atoms): 220 to 1,668 s each on 16 vCPUs (AMD EPYC).", "r²SCAN+rVV10 points that settle a minimum, and its search for lower states, in the DFT code, 2 runs (124 atoms): 935 to 1,112 s each on 16 vCPUs (Intel Xeon).", "r²SCAN+rVV10 points that settle a saddle, and its search for lower states, in the DFT code, 2 runs (124 atoms): 820 to 1,701 s each on 16 vCPUs (AMD EPYC).", "r²SCAN+rVV10 single point of a clean slab, with the search for lower states, in the DFT code (123 atoms): 93 s on 16 vCPUs (AMD EPYC).", "r²SCAN+rVV10 states of a free atom in the DFT code (1 atoms): 259 s on 8 vCPUs (AMD EPYC).", "r²SCAN+rVV10 single point of a clean slab, for its band edges, in the DFT code (123 atoms): 9 s on one H200.", "r²SCAN+rVV10 single points for the adatom's vibrations in the DFT code, 2 runs (124 atoms): 152 to 414 s each on 16 vCPUs (AMD EPYC 9755).", "rev-vdW-DF2 relaxation of a clean slab, 2 runs (123 atoms): 43 to 146 s each on 16 vCPUs (AMD EPYC).", "rev-vdW-DF2 single point of a clean slab, with the search for lower states, in the DFT code (123 atoms): 86 s on 16 vCPUs (AMD EPYC).", "rev-vdW-DF2 states of a free atom in the DFT code (1 atoms): 86 s on 8 vCPUs (AMD EPYC).", "rev-vdW-DF2 points that settle a minimum, and its search for lower states, in the DFT code, 2 runs (124 atoms): 174 to 415 s each on 16 vCPUs (AMD EPYC, Intel Xeon).", "rev-vdW-DF2 points that settle a saddle, and its search for lower states, in the DFT code (124 atoms): 755 s on 16 vCPUs (Intel Xeon).", "PBEsol relaxation of a clean slab, 2 runs (123 atoms): 29 to 96 s each on 16 vCPUs (AMD EPYC).", "PBEsol single point of a clean slab, with the search for lower states, in the DFT code (123 atoms): 79 s on 16 vCPUs (AMD EPYC).", "PBEsol states of a free atom in the DFT code (1 atoms): 78 s on 8 vCPUs (AMD EPYC).", "PBEsol points that settle a minimum, and its search for lower states, in the DFT code, 2 runs (124 atoms): 128 to 233 s each on 16 vCPUs (AMD EPYC).", "PBEsol points that settle a saddle, and its search for lower states, in the DFT code (124 atoms): 304 s on 16 vCPUs (AMD EPYC).", "HSE06+D3(BJ) single point of a clean slab, with the search for lower states, in the DFT code (123 atoms): 34 s on one H100.", "HSE06+D3(BJ) states of a free atom in the DFT code (1 atoms): 126 s on 8 vCPUs (AMD EPYC).", "HSE06+D3(BJ) single point of a clean slab, for its band edges, in the DFT code (123 atoms): 9 s on one H100.", "HSE06+D3(BJ) single points, with the search for lower states, in the DFT code (124 atoms): 1,832 s on 32 vCPUs (AMD EPYC 9755)."]}